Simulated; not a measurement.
{"formula": "Ca4RhPd3", "space_group": "P4/mmm", "property": "plasma frequency and Fermi velocity", "method": {"name": "r²SCAN", "program": "The DFT code and BoltzTraP2 26.3.1", "known_error": "In our tests on 28 metals, its plasma frequencies missed the measured ones by 13% in the median and were mostly too high, most of all in the magnets Fe and FeSn, at 1.7 and 2.6 times the measured."}, "notes": ["BoltzTraP2 interpolated the bands from 770 irreducible k-points. The sums over the Fermi surface are at 300 K, without spin–orbit coupling. The plasma frequency is Drude's, unscreened. All electrons are taken to have one mean free path λ, which isn't calculated. Correlations that make electrons heavier are left out."], "structure": {"cell": {"a": 4.92, "c": 6.919}, "sites": [["Ca", "4i", 0, 0.5, 0.247], ["Rh", "1a", 0, 0, 0], ["Pd", "1b", 0, 0, 0.5], ["Pd", "1c", 0.5, 0.5, 0], ["Pd", "1d", 0.5, 0.5, 0.5]], "relaxed_in": "r²SCAN", "starting_structure": "a calculated one from the Alexandria database"}, "values": {"plasma_frequency_eV": 4.16, "rms_fermi_velocity_1e5_m_per_s": 5.94, "resistivity_times_mean_free_path_1e-16_ohm_m2": 18.0, "lowest_plasma_frequency_eV": 4.06, "highest_plasma_frequency_eV": 4.37, "resistivity_times_mean_free_path_along_best_axis_1e-16_ohm_m2": 16.2, "resistivity_times_mean_free_path_along_worst_axis_1e-16_ohm_m2": 19.0}, "ground_state": {"method": "r²SCAN", "program": "dft", "energy_above_hull_meV_per_atom": 46, "magnetic_order": "none"}, "notes_on_the_results": {"notes": ["The plasma frequency is 4.06 eV in the ab plane and 4.37 along c, with a root mean square of 4.16. On their own k-mesh, these sums have 0.39 states per eV and atom at the Fermi level.", "The resistivity times λ is 19.0 × 10⁻¹⁶ Ω m² in the ab plane and 16.2 along c, with a harmonic mean of 18.0."]}, "run_times": {"this_property": ["r²SCAN single point with band energies, 2 runs (8 atoms, 256 k-points): 16 s (bands at 60 k-points) and 17 s (bands at 126 k-points) on 4 vCPUs (AMD EPYC).", "r²SCAN single point with band energies, 5 runs (8 atoms, 256 k-points): from 9 s (bands at 308 k-points) to 16 s (bands at 770 k-points) on 16 vCPUs (AMD EPYC), summing to 57 s.", "BoltzTraP2, band interpolation and Boltzmann transport, 4 runs (8 atoms, 7 bands): from 7 s (60 irreducible k-points) to 11 s (770 irreducible k-points) on 4 vCPUs (AMD EPYC), summing to 32 s.", "Together these used 20 vCPU-minutes."]}}